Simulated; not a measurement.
{"step": "Ni(CH2CHCH2)(Cp)* → Ni(Cp)* + CH2CHCH2*", "covered_by": "CH3CH(CH2)CH3*, 2 in the cell, or 2.1 a nm²", "abbreviations": {"CH3CH(CH2)CH3": "isobutyl, C4H9", "Cp": "cyclopentadienyl, C5H5"}, "face": "NiAl(110)", "about": "Part of a network of reactions for the thermal atomic layer deposition of NiAl on itself. The slab was cut from the crystal at rev-vdW-DF2's lattice (a = 2.881 Å), and is 6.2 Å thick, with its lowest 50% of atoms held and Al and Ni outermost. In rev-vdW-DF2 it had the lowest surface energy of 8 endings of 5 low-index faces that aren't polar, each in its smallest cell, at chemical potentials midway between those of the film's equilibria with its two neighbouring solids. In rev-vdW-DF2's tests of this slab with Cl, CO and an adatom, a finer k-mesh than the energies' moved an energy of adsorption by up to 0.02 eV (1.2%), a wider cell (where the site was the same) by 0.01 eV (1.1%), and more held layers by 0.04 eV (2.9%), where the percentages are of those energies' mean size.", "method": "Plane-wave PAW DFT in our DFT code. rev-vdW-DF2 made the structures and vibrations, from starts that learned potentials proposed, and r²SCAN+rVV10, optB88-vdW and RPBE are single points on those structures. optB88-vdW is close kin to rev-vdW-DF2, so their agreement shows little. RPBE has no dispersion, so it binds large fragments too weakly, to the slab and to each other. A star marks what is adsorbed. Energies are electronic, with no zero-point energy unless they say so. PET-MAD ran with D3 dispersion. The slab is Al32Ni32, with its lowest 32 atoms held, in a cell of 0.94 nm² by 25 Å, with a dipole correction. Its k-mesh is 2×2 shifted for structures and 3×3 for energies, which are extrapolated from a Gaussian smearing of 0.2 eV. Each energy had a search for lower electronic states. rev-vdW-DF2's also tested for a magnet, and the other methods have spin only where it found one. In a bond or a structure the slab's atoms are marked (s) and the layer's (l), and z is from the slab's highest atom under the layer alone. Atoms count as bonded within 1.22 times the sum of their covalent radii plus 0.1 Å, and hollows of different stacking aren't told apart. Wavenumbers are with the slab held still, so by the reduced mass the stretch of a bond to one of its atoms is too low, by up to about half where that atom is much the lighter. The layer is held still too, so the stretch of a heavy atom's bond to one of its light atoms can be several times too low. The layer's copies are spectators, and whatever the equation names is added to them. Every structure has that same count, which stay whole on the slab but are arranged anew, and its energy is taken against the layer alone, as its own search arranged it, which needn't be the lowest way. What is added can squeeze the spectators into the rest of a small cell, which can cost more than on a wide face at this coverage. Only a metal atom that is added, bare or in a complex, may bond to spectators, and not if one of its ligands is their like. Any other bond to one counts as another species, and so as another step. Whether such a layer would form, or last at a process's temperature, isn't tested here. Each reactant and product is at its lowest found, in a cell of its own with the whole layer. But Ni(CH2CHCH2)(Cp)* was sought by landing the free molecule, so a lower form may lie behind a barrier. A path may pass through such a form, and the values still count from the given one.", "the_layer_alone_in_rev-vdW-DF2": {"copies_by_their_bonds": {"C to 1 Al": 2}}, "search": "The learned potential PET-MAD began 32 scans, tried tops in 64 further arrangements of the spectators, and refined the lowest. DFT tried 3 of its lowest paths, and a lower one may exist. Moves between sites, of the spectators too, are taken to be faster than the step.", "known_errors": ["Against 15 barriers of small molecules on Ru, Rh, Ir and NiAl, derived from measurements (three are those of functionals that match molecular beams, one of them RPBE), the mean absolute error was 0.41 eV (46% of the mean size) in rev-vdW-DF2, 0.50 (55%) in r²SCAN+rVV10, 0.35 (39%) in optB88-vdW and 0.16 (18%) in RPBE. On average rev-vdW-DF2 put the 7 from the gas 0.56 eV (77%) too low, the 5 splittings on the surface 0.29 eV (31%) too low and the 3 recombinations 0.28 eV (22%) too high. In rev-vdW-DF2, 29 differences between them of over 0.2 eV (0.87 on average) were 58% off, and 86% had the right sign. So rev-vdW-DF2 missed our pass mark (0.2 eV and 25%, with differences under 50% off and 85% right in sign). RPBE met it. Trends between faces are barely tested. No measured case had a halogen, a precursor or a large ligand, or was on Mo or a silicide.", "In all 26 whole reactions that were checked against tabulated enthalpies (of metal halides, carbonyls and RuO₄), all four methods put the way from the gaseous precursor to the film too far uphill, by a mean 1.6 to 1.9 eV a molecule (47% to 57% of the mean size). Their spread doesn't show this error, and how it's shared among the steps is unknown.", "That check is of clean faces. Among spectators only two values were checked, water's binding among O on Ru and CO's barrier to burning among O on Rh (with 0.44 of a layer, against the measured 0.5), and the mean absolute error was 0.18 eV (20% of the mean size) in rev-vdW-DF2, 0.33 (37%) in r²SCAN+rVV10, 0.18 (21%) in optB88-vdW and 0.27 (30%) in RPBE. These are too few for a pass.", "A lower arrangement may exist. A fragment that is no step's reactant has seldom had such a start.", "Of 161 random states and tops on covered faces, a search twice as long from another seed found one lower by over 0.1 eV for 29 (18%), by 1.12 eV at most, and only a higher one for 25. It found one for 1 of the 2 that had none.", "In 14 random cases with no spin in the narrower cells, VASP's r²SCAN+rVV10 gave the saddles' heights over their two ends within 0.008 eV of this program's on average (1.0% of their mean size), and 0.04 eV at worst."], "outcome": "On the lowest proposed path DFT couldn't converge this step's saddle, so the barrier is only an estimate, which may be too high or too low. The top is no stationary point: DFT relaxed it with its reacting coordinates held where PET-MAD's path was highest, and with springs on any other bond within the adsorbate that was about to part. Its distances from the slab were held too, as a first relaxation slid away from that point or was otherwise unsound. ", "in_rev-vdW-DF2": {"apart": {"Ni(CH2CHCH2)(Cp)*": "it lies clear of the slab"}, "at_the_top": {"bonds_to_the_slab_Å": {"Ni1–Al(s)": [2.85]}, "own_bonds_Å": {"Ni1–C2": 2.05, "Ni1–C5": 1.95, "C2–C5": 1.41, "Ni1–C7": 2.02, "C5–C7": 1.42, "Ni1–C12": 2.16, "C10–C12": 1.43, "Ni1–C14": 2.05, "C12–C14": 1.43, "Ni1–C16": 2.08, "C14–C16": 1.43, "Ni1–C18": 2.35, "C10–C18": 1.4, "C16–C18": 1.44}, "bader_charge_e": -0.03, "bader_charges_e": {"Ni1": 0.44, "C2": -0.14, "C5": -0.07, "C7": -0.14, "C10": -0.07, "C12": -0.11, "C14": -0.16, "C16": -0.15, "C18": -0.07}, "work_function_eV": {"the_layer_alone": 4.45, "with_it": 3.39}, "wavenumbers_cm-1": "13i 47 61 66 74 107 113 141 156 176 266 315 356 365 425 520 560 589 675 733 738 788 807 811 818 866 876 876 893 900 959 989 997 1007 1040 1053 1112 1186 1204 1247 1328 1329 1371 1395 1433 1435 1467 2925 2973 3026 3056 3089 3098 3108 3123 3133 3145", "to_the_nearest_spectators_Å": ["H9–H(l) 2.33", "C16–H(l) 2.70"]}}, "notes": ["On the clean face, the reactants are still whole on both sides of the saddle, so it only changes how they're bound.", "In RPBE the reactant lies above the free molecule at this structure, so barriers and rates from that state mean little there."], "run_times": ["a search for a fragment's layers with the learned potential PET-MAD (168 atoms): 4,151 s on 16 vCPUs (AMD EPYC).", "anneals by molecular dynamics, and relaxations with a learned potential, and not DFT (90 atoms): 114 s on one shared H100.", "relaxations with a learned potential, and not DFT (90 atoms): 2 s on one shared H100.", "rev-vdW-DF2 relaxation of a slab in our DFT code, 5 runs (90 atoms): 91 to 295 s each on 16 vCPUs (AMD EPYC, Intel Xeon).", "rev-vdW-DF2 single point on a slab in our DFT code, with a search for lower electronic states, 3 runs (90 to 109 atoms): 18 to 385 s each on 16 vCPUs (AMD EPYC, Intel Xeon).", "a search for a fragment's poses with the learned potential PET-MAD (83 atoms): 592 s on 16 vCPUs (AMD EPYC).", "a search for a step's saddles with the learned potential PET-MAD, 2 runs (83 to 109 atoms): 1,893 to 4,175 s each on 16 vCPUs (AMD EPYC, Intel Xeon).", "a search for a fragment's poses among spectators with the learned potential PET-MAD (109 atoms): 585 s on 16 vCPUs (AMD EPYC).", "rev-vdW-DF2 search for a saddle and its ends in our DFT code, with the learned potential PET-MAD choosing the steps (109 atoms): 4,190 s on 16 vCPUs (AMD EPYC).", "r²SCAN+rVV10 single point on a slab in our DFT code, with a search for lower electronic states, 2 runs (90 to 109 atoms): 124 to 191 s each on 16 vCPUs (AMD EPYC).", "optB88-vdW single point on a slab in our DFT code, with a search for lower electronic states, 2 runs (90 to 109 atoms): 55 s each on 16 vCPUs (AMD EPYC).", "RPBE single point on a slab in our DFT code, with a search for lower electronic states, 2 runs (90 to 109 atoms): 25 to 35 s each on 16 vCPUs (AMD EPYC).", "rev-vdW-DF2 relaxation of a held top in our DFT code, with the learned potential PET-MAD choosing the steps (109 atoms): 51 s on 16 vCPUs (AMD EPYC).", "rev-vdW-DF2 force constants of an adsorbate by finite differences in our DFT code, 4 runs (109 atoms): 270 to 639 s each on 16 vCPUs (AMD EPYC, Intel Xeon)."]}